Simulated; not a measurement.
{"formula": "ScHf2Rh", "space_group": "Immm", "property": "Bader charges", "method": {"name": "r²SCAN, with Bader's analysis of the density", "program": "our DFT code", "known_error": "In our tests on over 100 crystals, our DFT code's and VASP's mean charges of an element differed by 0.01 e in the median, and by about 0.3 e at most, in perchlorates, where our DFT code's match a calculation with all the electrons."}, "notes": ["A Bader charge is not an oxidation state: in a salt it's usually smaller, and in an alloy it also counts how the atoms share the space.", "Our own script averages the atoms' charges, and gives any maximum of the density on a bond between two like atoms of a non-metal or metalloid to those atoms.", "Electrons between the atoms, as in an electride, count as an atom's unless the density has a maximum there.", "The values leave out spin–orbit coupling."], "structure": {"cell": {"a": 3.344, "b": 4.843, "c": 9.826}, "sites": [["Sc", "2a", 0, 0, 0], ["Hf", "4j", 0.5, 0, 0.2845], ["Rh", "2c", 0.5, 0.5, 0]], "relaxed_in": "r²SCAN", "starting_structure": "a calculated one from the Alexandria database"}, "values": {"mean_charges_e": {"Sc": 1.46, "Hf": 0.4, "Rh": -2.26}, "mean_basin_volumes_Å3": {"Sc": 11.9, "Hf": 20.2, "Rh": 27.3}}, "ground_state": {"method": "r²SCAN", "program": "our DFT code", "energy_above_hull_meV_per_atom": 70, "magnetic_order": "none"}, "run_times": {"this_property": ["Our DFT code, r²SCAN single point with Bader charges (4 atoms, 2,880 k-points): 35 s on 4 vCPUs (AMD EPYC)."]}}